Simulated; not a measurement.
{"series": "Scattering at NiSi(001), ending in Si that lies 0.59 Å above the next layer, of Ni, with adsorbed oxygen", "what_changes": "its amount", "about": "These values are gathered from the members' own records, and the series may have further members that aren't given here. A pair of members is compared in the methods that have both. The methods disagree on it if two put it in opposite orders, each by more than any stated margin, and it's otherwise too close to tell if one is within that margin. Signs are counted likewise. A percentage is null where the mean size is within the margin. Agreement between methods doesn't show that they're right.", "quantities": [{"quantity": "drift_lost", "methods_and_checks": ["Plane-wave PAW DFT in the DFT code gave the probabilities with which the face reflects each Bloch state at the Fermi level of a half-infinite crystal into each other one. Boltzmann's equation then gave what that costs a current along the face, with the crystal's own band velocities and one mean free path for all states. Nothing is fitted. Structures were relaxed in r²SCAN (with rVV10 under a sheet), in cells about 1 nm wide, but for steps and ordered layers. A learned potential first relaxed any defects and roughness, and annealed or melted any cover that was laid at random, which may have ordered. All methods share those structures. Faces and their endings were chosen by their geometry, and not by their energies. drift_lost is 0 for a face that keeps every electron's velocity along it, and 1 for a diffuse one, and it passes 1 where electrons are turned back. One minus it is the specularity that gives a thick film the same resistivity under Fuchs' boundary condition on this crystal's own Fermi surface. That isn't the one that the free-electron formula would fit, nor the share that keeps its wavevector. The added resistivity times the thickness is for one such face on a film that is much thicker than the mean free path, and doesn't depend on that path. Both are means over the current's directions in the face, unless one is named. A point defect's cross-section is the rise in drift_lost over the flat bare face's, times the area for each defect. The atoms are frozen. Left out are roughness on scales beyond the cell, any conduction by surface states or by a covering layer itself, collisions while an electron lingers at the face, and a thin film's own quantised bands. This method missed its lab check. The main method differed from 14 measured rises in resistivity of thin single-crystal films, of 6 elemental metals, by a factor of 1.8 on average (all too low), with a guessed roughness or cover and the other face diffuse. In the one magnet it was over fourfold too low. It differed from 12 measured effects of covering or roughening a face by a factor of 2.0 on average, and on differences between one metal's covers did hardly better than predicting none. Nearly all of those measurements are from one laboratory. No compound has a firm check. Earlier calculations of scattering at faces missed too. For adsorbates in eight small cells, a cutoff of 570 eV, a thicker slab and a denser self-consistent mesh each moved drift_lost by at most 1.5%, four times the summed k-points by at most 3% (but one bare face's by 7%), and a deeper and finer relaxation by at most 6%. Cells 1.5 times as wide moved it by at most 3% for four rough faces and by +13% for an oxidised one, and raised four lone adsorbates' cross-sections by 0 to 23%. A smearing of 0.2 eV can itself change a face's reflections. Quantum wave packets, in tight-binding models fitted to DFT, were run on wide unrelaxed films 4 to 10 nm thick, with a lifetime of 15 fs. Their rise over the bulk's resistivity was the following multiple of this model's for the same finite film: 1.07 to 1.4 for rough Cu(111) and Cu(100), 1.4 to 1.6 for rough Rh(111), 1.6 to 2.4 for rough Mo(100), 0.8 to 0.9 for flat Cu(111), 1.2 to 1.3 for flat Rh(111), and 1.6 to 1.9 for flat Mo(100). On flat Cu(100) they gave a rise of 2 to 4%, where this model gives under 0.5%."], "members": [{"member": "flat and bare", "note": "In this cell the flat bare face is reconstructed, with its outermost atoms 0.31 Å rms off the crystal's period. It may differ in another cell or when warm. Its own record has a further doubt.", "r²SCAN": 0.427, "PBEsol": 0.422, "LAK": 0.421}, {"member": "one adsorbed O in the cell", "note": "It has one in each 103 Å². In this cell the flat bare face is reconstructed, with its outermost atoms 0.31 Å rms off the crystal's period. It may differ in another cell or when warm. Even the face's atoms over 4.8 Å from the defect moved by 0.17 Å rms, so its cross-section may include a change of the whole cell's reconstruction, and not be a lone defect's. Its own record has a further doubt.", "r²SCAN": 0.719, "PBEsol": 0.716, "LAK": 0.709}, {"member": "about 8 O atoms on each nm², laid at random and annealed", "note": "In this cell the flat bare face is reconstructed, with its outermost atoms 0.31 Å rms off the crystal's period. It may differ in another cell or when warm. Its own record has a further doubt.", "r²SCAN": 0.601, "PBEsol": 0.6, "LAK": 0.605}, {"member": "about 16 O atoms on each nm², laid at random and annealed", "note": "In this cell the flat bare face is reconstructed, with its outermost atoms 0.31 Å rms off the crystal's period. It may differ in another cell or when warm. Its two samples' drift_lost differs by 0.06. Its own record has a further doubt.", "r²SCAN": 0.549, "PBEsol": 0.539, "LAK": 0.543}], "agreement": {"margin": 0.02, "all methods": {"on_each_member's_sign": {"agree": 4, "disagree": 0}, "on_each_pair's_order": {"agree": 6, "disagree": 0}}, "PBEsol against r²SCAN": {"on_each_member's_sign": {"agree": 4, "disagree": 0}, "on_each_pair's_order": {"agree": 6, "disagree": 0}, "mean_difference": -0.00475, "mean_absolute_difference_as_percent_of_the_mean_size": 0.8, "mean_absolute_difference_in_changes_between_members_as_percent_of_their_mean_size": 3.1}, "LAK against r²SCAN": {"on_each_member's_sign": {"agree": 4, "disagree": 0}, "on_each_pair's_order": {"agree": 6, "disagree": 0}, "mean_difference": -0.0045, "mean_absolute_difference_as_percent_of_the_mean_size": 1.1, "mean_absolute_difference_in_changes_between_members_as_percent_of_their_mean_size": 4.5}}}]}